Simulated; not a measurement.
{"material": "amorphous Cu₆₀Al₂₄Zr₁₆", "family": "amorphous metals", "design": {"base": "Cu", "second": "Zr", "second_percent": 16, "third": "Al", "third_percent": 24, "fourth": null, "fourth_percent": 0}, "nominal_atomic_percent": {"Al": 24.0, "Cu": 60.0, "Zr": 16.0}, "method": "One cell of this glass, which learned potentials quenched from the melt and DFT then relaxed. One cell's values scatter about the glass's. So fast a quench leaves more disorder than a real glass has, and the composition may really crystallise or unmix. VASP then calculated the cells in r²SCAN at one k-point, without spin. A cell counts as relaxed if no force is over 0.15 eV/Å. For the moduli, our DFT code relaxed the atoms of this cell further, to a tolerance of 0.01 eV/Å, in r²SCAN at one k-point, at VASP's volume and with spin treated as in VASP. No atom moved by more than 0.04 Å. Our DFT code then relaxed the atoms again under each of six strains, at ±1%. A cell gives no moduli if an atom then moves by over 0.15 Å. One k-point is coarse for a metal, so a finer mesh could move the moduli either way. The moduli are Voigt's averages, an upper bound. Neighbours are counted within the mean of their solid-angle shells, and their means are over the atoms. The mean bond length averages each kind of bond's median. The formation energy is from the elements' crystals and molecules, whose runs had their own cutoff and k-meshes, with no correction.", "check_against_measurements": {"summary": "Against measurements on amorphous metals, this method's mean error, and its root-mean-square error in a change, were: density 3% high and 9% (31 cases); Young's modulus 9% low and 17% (58 cases, and 2 with no value). Over amorphous materials of all sorts, they were 1% high and 2% for 50 bond lengths, and 1% high and 13% for 53 coordination numbers. No formation energy or thermal conductivity was compared. Magnetisations were compared almost only for alloys rich in Fe, Co and Ni. The spins start parallel, so a dilute alloy can keep a moment here and really be no ferromagnet, as Co₄₅Y₅₅ did, with 0.12 T. Moduli for which DFT relaxed the atoms under strain, as here, weren't compared with measurements. In those that were, a learned potential proposed how the atoms shift, which relaxes them less fully, and so gives stiffer values. So this record's method is probably further below measured moduli, on average, than that comparison shows.", "properties": {"density": {"bar": "missed, with an error in a change of 9%, against a bar of 5.5% and 80% for predicting no change", "least_change_taken_as_resolved": "10%"}, "Young's modulus": {"bar": "unchecked", "least_change_taken_as_resolved": "22%"}}}, "atoms_in_the_cell": {"Al": 24, "Cu": 60, "Zr": 16}, "density_g_per_cm3": 6.882, "youngs_modulus_gpa": 89.318, "mean_coordination": 12.04, "mean_bond_length_angstrom": 2.715, "formation_energy_ev_per_atom": -0.174, "bulk_modulus_gpa": 131.152, "shear_modulus_gpa": 32.21, "failures": [], "structure_from_the_learned_potential": {"cubic_cell_side_angstrom": 11.274, "positions_angstrom": {"Al": [[2.141, 10.512, 9.892], [3.929, 8.446, 0.957], [10.593, 2.251, 5.45], [7.877, 6.425, 1.164], [4.854, 10.245, 7.102], [8.807, 4.247, 6.102], [10.687, 0.715, 1.574], [9.496, 8.609, 0.708], [6.593, 0.261, 9.841], [4.721, 5.196, 1.407], [3.133, 2.68, 8.985], [0.974, 4.143, 8.733], [4.16, 2.825, 1.849], [2.318, 9.24, 3.081], [10.563, 4.934, 4.055], [6.277, 5.976, 8.678], [7.578, 8.333, 3.288], [11.191, 10.451, 8.524], [7.676, 10.44, 7.178], [0.109, 7.019, 5.984], [4.0, 1.724, 6.516], [2.12, 5.474, 4.992], [5.604, 7.033, 4.756], [9.256, 1.106, 9.063]], "Cu": [[4.072, 0.476, 8.848], [1.917, 6.101, 7.413], [7.961, 7.472, 10.32], [1.779, 2.054, 1.639], [6.59, 10.818, 3.035], [5.776, 7.127, 2.221], [10.198, 3.007, 7.785], [6.594, 5.272, 6.299], [7.954, 2.338, 10.882], [9.91, 8.845, 7.228], [8.726, 0.096, 0.122], [8.222, 1.387, 2.122], [6.105, 9.111, 9.313], [1.046, 8.31, 7.937], [10.008, 6.211, 10.99], [6.775, 3.598, 1.491], [5.388, 0.472, 5.04], [3.079, 6.271, 11.25], [7.797, 0.649, 4.821], [11.119, 2.574, 3.072], [4.796, 9.049, 3.404], [9.988, 7.953, 3.74], [7.839, 8.004, 8.089], [9.839, 3.642, 10.002], [1.268, 0.284, 3.333], [5.668, 7.913, 7.076], [8.913, 9.777, 4.982], [3.458, 1.334, 11.177], [6.03, 1.094, 0.874], [6.143, 1.354, 7.687], [8.346, 1.831, 6.821], [8.872, 10.257, 2.426], [2.809, 3.778, 11.167], [9.961, 0.126, 6.626], [2.806, 3.857, 6.799], [6.549, 2.854, 5.604], [0.55, 4.687, 11.16], [5.613, 6.771, 10.924], [2.43, 10.243, 7.448], [4.266, 5.934, 6.775], [11.005, 10.343, 10.998], [2.968, 11.058, 5.147], [1.814, 10.815, 0.997], [5.192, 3.714, 7.588], [8.696, 2.808, 3.977], [3.435, 6.867, 3.061], [10.505, 6.334, 2.059], [11.214, 9.63, 2.426], [3.644, 5.16, 9.106], [1.145, 6.496, 9.642], [4.489, 10.415, 10.876], [6.38, 9.455, 5.251], [6.119, 2.078, 3.308], [10.117, 0.434, 3.947], [10.527, 8.244, 9.667], [8.648, 9.858, 9.53], [1.014, 7.286, 3.625], [0.309, 4.381, 6.324], [7.661, 3.628, 8.384], [7.775, 4.901, 10.52]], "Zr": [[3.618, 8.044, 9.09], [4.021, 0.173, 2.524], [8.449, 7.159, 5.739], [6.683, 9.386, 0.713], [0.447, 9.87, 5.334], [3.083, 8.164, 5.708], [1.757, 4.823, 2.23], [9.561, 3.873, 1.347], [7.544, 5.189, 3.615], [4.624, 4.34, 4.31], [1.034, 7.916, 0.598], [9.79, 5.914, 8.357], [1.19, 1.449, 7.374], [0.607, 1.803, 10.47], [5.506, 3.315, 10.317], [2.131, 2.555, 4.46]]}}, "structure_relaxed_by_dft": {"cubic_cell_side_angstrom": 11.262, "positions_angstrom": {"Al": [[2.049, 10.623, 9.771], [3.91, 8.28, 0.97], [10.67, 2.313, 5.409], [7.795, 6.296, 1.149], [4.973, 10.206, 7.106], [8.893, 4.31, 6.105], [10.687, 0.716, 1.599], [9.44, 8.505, 0.793], [6.503, 0.263, 9.935], [4.538, 5.238, 1.319], [3.059, 2.607, 9.036], [0.98, 4.183, 8.797], [4.171, 2.815, 1.823], [2.317, 9.171, 3.058], [10.636, 4.993, 4.101], [6.321, 5.98, 8.64], [7.617, 8.301, 3.249], [10.911, 10.567, 8.7], [7.735, 10.371, 7.117], [0.152, 7.076, 6.054], [3.977, 1.577, 6.627], [2.181, 5.457, 5.045], [5.625, 7.03, 4.768], [8.927, 1.232, 8.926]], "Cu": [[4.201, 0.469, 8.875], [1.974, 6.16, 7.441], [7.877, 7.481, 10.366], [1.792, 1.993, 1.596], [6.605, 10.795, 3.025], [5.781, 7.0, 2.267], [10.228, 3.006, 7.79], [6.609, 5.238, 6.276], [7.877, 2.391, 10.897], [9.952, 8.909, 7.217], [8.805, 0.231, 0.065], [8.183, 1.4, 2.115], [6.101, 9.103, 9.324], [1.071, 8.552, 7.969], [9.915, 6.21, 10.99], [6.682, 3.75, 1.496], [5.385, 0.49, 5.034], [2.923, 6.209, 11.06], [7.771, 0.567, 4.85], [11.184, 2.613, 3.05], [4.817, 8.991, 3.377], [10.008, 7.845, 3.742], [7.927, 8.025, 8.158], [9.791, 3.657, 10.01], [1.316, 0.27, 3.257], [5.78, 7.894, 7.065], [8.964, 9.738, 4.911], [3.469, 1.318, 11.164], [6.0, 1.153, 0.899], [6.307, 1.301, 7.673], [8.42, 1.941, 6.632], [8.875, 10.273, 2.358], [2.738, 3.759, 11.151], [9.972, 0.159, 6.558], [2.833, 3.808, 6.847], [6.504, 2.838, 5.571], [0.519, 4.794, 11.193], [5.524, 6.72, 10.854], [2.586, 10.363, 7.381], [4.299, 5.927, 6.759], [10.971, 10.246, 11.124], [3.013, 10.996, 5.037], [1.87, 10.698, 0.936], [5.194, 3.635, 7.527], [8.673, 2.737, 4.042], [3.439, 6.83, 3.151], [10.446, 6.244, 2.046], [11.207, 9.604, 2.446], [3.719, 5.108, 9.028], [1.0, 6.6, 9.536], [4.36, 10.309, 10.893], [6.403, 9.464, 5.19], [6.114, 2.079, 3.287], [10.105, 0.472, 3.935], [10.422, 8.257, 9.67], [8.553, 9.905, 9.599], [1.029, 7.219, 3.644], [0.364, 4.437, 6.377], [7.664, 3.605, 8.338], [7.723, 4.903, 10.456]], "Zr": [[3.615, 8.073, 9.045], [4.05, 0.114, 2.5], [8.448, 7.178, 5.791], [6.631, 9.373, 0.753], [0.489, 9.873, 5.28], [3.108, 8.168, 5.727], [1.764, 4.747, 2.287], [9.515, 3.808, 1.358], [7.674, 5.2, 3.658], [4.677, 4.403, 4.199], [0.992, 7.799, 0.646], [9.741, 5.883, 8.383], [1.128, 1.406, 7.409], [0.404, 1.785, 10.444], [5.474, 3.335, 10.259], [2.22, 2.523, 4.512]]}}, "run_times": ["tight r²SCAN relaxation in our DFT code, 6 runs (100 atoms): 23 to 74 s each on 16 vCPUs (AMD EPYC, Intel Xeon).", "r²SCAN relaxations in our DFT code at a strain of each sign, 30 runs (100 atoms): 40 to 190 s each on 16 vCPUs (AMD EPYC, Intel Xeon)."]}